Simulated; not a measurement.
{"formula": "Hf11Co4Al9", "space_group": "Cmmm", "property": "electric field gradients and quadrupole couplings", "method": {"name": "r²SCAN", "program": "dft", "known_error": "In our tests on 74 crystals, none a known magnet or with a U, 83 quadrupole couplings lay typically 10% from the measured ones, but small ones can be far off, and in four salts with nearly degenerate d orbitals Fe's Mössbauer splittings were mostly 1.6 to 3 times too large."}, "notes": ["The gradients are for atoms at rest. Vzz is the tensor's principal value of largest size. A coupling is the size of eQVzz/h, for the isotope's tabulated quadrupole moment Q (Stone, IAEA, INDC(NDS)-0833, 2021). A site's number counts its element's sites in the structure's order.", "Spin–orbit coupling is left out, which can move the gradients at and beside Hf. In our tests it moved some heavy elements' by next to nothing, and Bi's in Bi₂Se₃ by over half.", "The gradients are those of the magnetic state, whose order, uneven filling of the orbitals or slight distortion can give a site a gradient or an asymmetry that the structure's symmetry forbids. Where it makes a site's atoms differ, the largest is given. An NQR line leaves out the hyperfine field of that order, which would split it.", "The remaining notes are on the crystal's structure and ground state.", "r²SCAN puts the magnetic metals Cr, Fe and Co too low in energy beside many of their compounds, so one that has been made can seem unstable, most of all where that element is among its competing phases.", "r²SCAN can give a metal moments that are too large, or that the real one lacks, and can choose the wrong order."], "caution": "Some of these results are doubtful; see the notes after them.", "structure": {"cell": {"a": 13.184, "b": 19.953, "c": 3.177}, "sites": [["Hf", "2a", 0, 0, 0], ["Hf", "4g", 0.314, 0, 0], ["Hf", "4i", 0, 0.1577, 0], ["Hf", "4i", 0, 0.3772, 0], ["Hf", "8p", 0.2366, 0.1738, 0], ["Co", "8q", 0.1561, 0.3975, 0.5], ["Al", "2c", 0.5, 0, 0.5], ["Al", "8q", 0.1028, 0.2657, 0.5], ["Al", "8q", 0.1477, 0.0703, 0.5]], "relaxed_in": "r²SCAN", "starting_structure": "a calculated one from the Alexandria database"}, "values": {"sites": {"Hf1": {"Vzz_1e21_V_per_m2": -14.8, "asymmetry": 0.99, "isotope": "177Hf", "quadrupole_coupling_size_MHz": 1207, "highest_NQR_line_MHz": 231}, "Hf2": {"Vzz_1e21_V_per_m2": 27.8, "asymmetry": 0.13, "isotope": "177Hf", "quadrupole_coupling_size_MHz": 2267, "highest_NQR_line_MHz": 485}, "Hf3": {"Vzz_1e21_V_per_m2": -5.3, "asymmetry": 0.22, "isotope": "177Hf", "quadrupole_coupling_size_MHz": 432, "highest_NQR_line_MHz": 92.0}, "Hf4": {"Vzz_1e21_V_per_m2": 27.1, "asymmetry": 0.18, "isotope": "177Hf", "quadrupole_coupling_size_MHz": 2206, "highest_NQR_line_MHz": 471}, "Hf5": {"Vzz_1e21_V_per_m2": 9.79, "asymmetry": 0.14, "isotope": "177Hf", "quadrupole_coupling_size_MHz": 798, "highest_NQR_line_MHz": 171}, "Co": {"Vzz_1e21_V_per_m2": 7.5, "asymmetry": 0.07, "isotope": "59Co", "quadrupole_coupling_size_MHz": 76.2, "highest_NQR_line_MHz": 16.3}, "Al1": {"Vzz_1e21_V_per_m2": 0.98, "asymmetry": 0.05, "Vzz_axis": "along c (towards a neighbouring Al)", "isotope": "27Al", "quadrupole_coupling_size_MHz": 3.47, "highest_NQR_line_MHz": 1.04}, "Al2": {"Vzz_1e21_V_per_m2": 1.64, "asymmetry": 0.52, "Vzz_axis": "along c", "isotope": "27Al", "quadrupole_coupling_size_MHz": 5.8, "highest_NQR_line_MHz": 1.66}, "Al3": {"Vzz_1e21_V_per_m2": -2.01, "asymmetry": 0.58, "Vzz_axis": "at 16° to its shortest bond (to Co)", "isotope": "27Al", "quadrupole_coupling_size_MHz": 7.13, "highest_NQR_line_MHz": 2.02}}}, "ground_state": {"method": "r²SCAN", "program": "dft", "energy_above_hull_meV_per_atom": 29, "magnetic_order": "antiferromagnetic"}, "notes_on_the_results": {"notes": ["By Löwdin's projections, Al1's p orbital along the axis of Vzz holds 0.75 electrons, and the two across it 0.89 each on average; Al2's p orbital along the axis of Vzz holds 0.75 electrons, and the two across it 0.85 each on average; Al3's p orbital along the axis of Vzz holds 0.88 electrons, and the two across it 0.77 each on average. These counts move charge from anions to cations, so they compare only between sites with like neighbours, and to about 0.03 electron. In our tests an imbalance of under 0.2 electron followed the gradient poorly.", "At Hf1, Hf2, Hf3, Hf4, Hf5 and Co, a coarser mesh of k-points may change the gradient by up to a quarter, or by 0.04 × 10²¹ V/m² where it is small.", "Where the asymmetry is near 1, Vzz's sign and axis say little."]}, "run_times": {"this_property": ["r²SCAN single point with electric field gradients, 4 runs (24 atoms, spin-polarised): from 2.0 min (216 k-points) to 10 min (480 k-points) on 16 vCPUs, summing to 24 min.", "r²SCAN single point, 2 runs (24 atoms, 216 k-points, spin-polarised): 2.0 to 6.4 min each on 16 vCPUs.", "Together these used 8.5 vCPU-hours."]}}